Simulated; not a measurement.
{"formula": "Rh3AuB", "space_group": "R-3m", "property": "orbital make-up of the electronic states", "method": {"name": "r²SCAN, with Löwdin's projections of the states", "program": "our DFT code", "known_error": "In our tests on 61 crystals, our DFT code and VASP agreed within 0.05 eV on a centre and 1 point on a share nine times in ten, but another choice of orbitals often changes a share by 10 to 60% of itself, and typically moves a centre by 0.1 eV, or by 0.3 for an early metal's d and 0.7 for a metal's p."}, "notes": ["Our DFT code projects the states on free atoms' orbitals, made orthogonal by Löwdin's method, and our own script averages over energy, so counts and shares are approximate.", "A shell's centre is the mean energy of the middle 80% of its filled states, over all its element's atoms, and its marks are the means around their 10% and 90% points. Its count includes its share of the bonds, so a formally empty shell has one too.", "Energies are from the Fermi level, and states are counted down to −12 eV, or −17 for B 2p. A shell may have gaps between its marks, so its centre is a mean and needn't be a level. Weight in a distant band can pull a mark far out, and the centre too.", "Densities of states are of both spins, and are converged to about 5%, except beside narrow peaks and in dips. Those at the Fermi level are averaged over about 0.1 eV, so beside a steep edge they take in its tail.", "The rest of the states lies in shells that aren't named, such as most elements' outer s, or in no orbital, as between the atoms. Most metals' empty p shells aren't projected on, so their neighbours' counts and shares take in part of that weight.", "These states are calculated without spin–orbit coupling, which would split Au 5d."], "structure": {"cell": {"a": 5.517, "c": 15.371}, "sites": [["Rh", "18h", 0.1656, 0.8344, 0.4237], ["Au", "6c", 0, 0, 0.0904], ["B", "6c", 0, 0, 0.3336]], "relaxed_in": "r²SCAN", "starting_structure": "a calculated one from the Alexandria database"}, "values": {"filled_shells": {"Rh 4d": {"electrons_per_atom": 8.2, "centre_eV": -2.72, "lower_mark_eV": -5.6, "upper_mark_eV": -0.5}, "Au 5d": {"electrons_per_atom": 9.6, "centre_eV": -4.3, "lower_mark_eV": -5.7, "upper_mark_eV": -1.7}, "B 2p": {"electrons_per_atom": 2.3, "centre_eV": -4.49, "lower_mark_eV": -6.3, "upper_mark_eV": -1.8}}, "states_at_the_fermi_level_per_eV_per_atom": 0.81, "mean_states_per_eV_per_atom_in_ranges_from_the_fermi_level": {"−1.5 to 0 eV": 1.08, "−0.3 to 0 eV": 1.18, "0 to 0.3 eV": 0.73, "0 to 1.5 eV": 0.49}, "shares_at_the_fermi_level_percent": {"Rh 4d": 80, "Au 5d": 9, "B 2p": 3, "the rest": 8}, "states_at_the_fermi_level_per_eV_per_atom_of_its_element": {"Rh 4d": 1.08, "Au 5d": 0.35, "B 2p": 0.12}}, "ground_state": {"method": "r²SCAN", "program": "our DFT code", "energy_above_hull_meV_per_atom": 71, "magnetic_order": "none"}, "notes_on_the_results": {"notes": ["Within 1.5 eV of the Fermi level the density of states, per eV and atom and averaged over about 0.1 eV, is highest (1.35) at −0.25 eV. Within 1.5 eV of the Fermi level it is lowest (0.23) at the upper end of that range."]}, "run_times": {"this_property": ["Our DFT code, r²SCAN single point with density of states (10 atoms, 8×8×8 k-mesh, 15×15×15 k-mesh for the density of states): 50 s on 16 vCPUs (Intel Xeon)."]}}